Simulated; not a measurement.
{"formula": "LiVMoO4Cl", "space_group": "P2_1/m", "property": "magnetic ordering temperature, exchange couplings and magnons", "method": {"name": "r²SCAN+U (U = 1 eV on V and 2.7 eV on Mo) fit to collinear orders' energies, with a classical Monte Carlo", "program": "The DFT code and UppASD 6.0.2", "known_error": "On oxides and fluorides with a U it was mostly too low, and came within a quarter of the measured ordering temperature for 7 of 9 in our first test but only 1 of 11 in a second, where it gave 0.1 to 2 times the measured one, and it was far too high for a ferromagnetic iodide."}, "notes": ["The couplings are from the energies of collinear orders, with the relaxed crystal held. 17 runs were made, in cells of up to 32 atoms. The k-meshes have 24 to 40 points.", "The Curie–Weiss temperature is much rougher than an ordering temperature, and can have the wrong sign where couplings compete.", "A coupling's neighbours are the number of such pairs that an atom of its first site has, on average.", "With the same couplings, quantum spins S would have mean-field and Curie–Weiss temperatures (S + 1)/S times as large as these classical ones.", "With a U the couplings and magnons may still be too strong. Classical spins order too low, which can hide that in the temperature.", "The remaining notes are on the crystal's structure and ground state.", "In our tests on oxides, the gap in r²SCAN with a U missed measured ones by 0.5 eV on average, and was about as often too wide as too narrow.", "r²SCAN+U can choose the wrong magnetic order, or give one to a crystal that really has none."], "values": {"neel_temperature_K": 50, "mean_field_temperature_K": 83, "curie_weiss_temperature_K": -33, "model_keeps_the_order": true, "magnon_bandwidth_meV": null, "mean_spins_with_what_they_induce_μB": {"V": 3.0}, "chief_couplings": [{"pair": "V–V", "distance_Å": 5.0, "neighbours": 2, "spins": "opposed", "J_meV": -6.11}, {"pair": "V–V", "distance_Å": 5.3, "neighbours": 2, "spins": "opposed", "J_meV": -2.8}, {"pair": "V–V", "distance_Å": 5.3, "neighbours": 2, "spins": "parallel", "J_meV": 2.11}, {"pair": "V–V", "distance_Å": 6.96, "neighbours": 2, "spins": "opposed", "J_meV": 1.41}, {"pair": "V–V", "distance_Å": 6.98, "neighbours": 2, "spins": "parallel", "J_meV": 1.07}]}, "structure": {"cell": {"a": 4.999, "b": 6.979, "c": 6.961, "beta": 91.5}, "sites": [["Li", "2a", 0, 0, 0], ["V", "2e", 0.3047, 0.25, 0.2457], ["Mo", "2e", 0.502, 0.25, 0.7602], ["O", "2e", 0.2512, 0.25, 0.9432], ["O", "2e", 0.3408, 0.25, 0.5347], ["O", "4f", 0.2925, 0.5429, 0.2123], ["Cl", "2e", 0.8031, 0.25, 0.2309]], "relaxed_in": "r²SCAN+U (U = 1 eV on V and 2.7 eV on Mo)", "starting_structure": "a calculated one from the Open Quantum Materials Database"}, "ground_state": {"method": "r²SCAN+U", "program": "dft", "energy_above_hull_meV_per_atom": 125, "magnetic_order": "antiferromagnetic"}, "notes_on_the_results": {"notes": ["They are fitted to E = −Σ J e·e over pairs of unit vectors, so a positive J favours parallel spins. There are 7 couplings, out to 7.0 Å, which take in those of longer bonds. Of the couplings, 2 are too small to tell from none, and taken as none. The fit misses the energies by 0.07 meV per spin, where those energies span 22 meV per spin.", "All of one atom's couplings add up to: V +21.4 meV. In such a sum each counts as positive where it favours this order. In the model, parallel spins lie 15 meV per spin above this order, with the structure held.", "Cooled in UppASD, the model ends in a spiral or canted state, 0.06 meV per spin below this order. That gain is only 0.6% of the cooled state's energy. In that state the V–V pairs at 5.30 Å that are parallel in this order have a mean cosine of +0.82, and the V–V pairs at 6.96 Å that are opposed in this order have a mean cosine of −0.50. That is so near to this order that it counts as the same.", "Since this order isn't stable in the model, it has no magnons."]}, "run_times": {"this_property": ["r²SCAN+U single point, 15 runs (32 atoms, spin-polarised): from 8 s (24 k-points) to 53 s (3×3×3 k-mesh) on 16 vCPUs, summing to 5.3 min.", "r²SCAN+U single point, 2 runs (16 atoms, 40 k-points, spin-polarised): 29 to 40 s each on 4 vCPUs (Intel Xeon).", "UppASD, classical Heisenberg Monte Carlo temperature scan with the model's ground state (4 spins and 20 couplings per cell, supercells of some thousands of spins): 23 s on 16 vCPUs (AMD EPYC).", "Together these used 96 vCPU-minutes."]}}